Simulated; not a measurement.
{"material": "amorphous SiO₂/largely crystalline HfO₂ with an oxide layer of 75% Y and 25% Ta", "family": "dipole layers between amorphous silica and largely crystalline hafnia", "design": {"dopant": "Y", "codopant": "Ta", "share": 25}, "added_cations_1e14_per_cm2": {"Ta": 1.81, "Y": 5.44}, "method": "Learned potentials made this structure. NEP89 quenched the two films, and PET-MAD relaxed them, and then, with every mass set to 25 u, melted the middle of the stack at 5000 K, held it at 3200 K for 4.5 ps, cooled it to 1400 K in 9 ps and then to 100 K, and relaxed it. r²SCAN at 500 eV (PAW, Γ point, dipole correction) then relaxed it for up to 12 steps, towards 0.12 eV/Å. Atoms tagged 0 stayed where the potentials put them, and those tagged 2 moved as one body. The undoped stacks' and crystalline oxides' values were calculated beforehand in the DFT code, with the same PAW files. A threshold shift is the vacuum step of a blank, which is the same stack with a layer of HfO₂, less this stack's.", "check_against_measurements": "This method missed its check: for six elements, differences between mean shifts were 0.32 V off, where 0.25 was allowed and predicting no change gives 0.44. That supports a large change's direction, and not its size. The other quantities are unchecked. Measured with Y alone, in other stacks: −0.14 V for 0.1 nm of its oxide, and −0.22 V for 0.7 nm (Zheng et al., IEEE Transactions on Electron Devices, 2022).", "limits": "There is no silicon channel, gate metal or fixed charge, and the layer was put at the interface by hand. The potentials have no explicit long-range electrostatics. PET-MAD's energies favour large dipoles more than r²SCAN's do, so it probably exaggerates differences between layers. The slab's free faces can set its gap. The melt's height is fixed by an assumed volume for each oxide, which the added thickness mostly repeats.", "note": "This is one small glass. Its step scatters from glass to glass by 0.6 to 1.2 V, depending on the layer, so only the mean of many is a prediction. A state's shares are as the DFT code divides it among the atoms, and another division would give other shares.", "zero_of_the_shifts": "The blank only adds HfO₂ to HfO₂, which should shift nothing, yet its vacuum step lies 0.26 ± 0.05 V from that of the stack with no layer, for an unknown cause. So the zero of these shifts is unsure by about that much, and those from the blank were mostly more negative than the measured ones. This layer's mean shift is negative from the blank and positive from the stack with no layer, so the calculation doesn't show which way it moves a threshold.", "threshold_shift_of_all_cells_V": {"mean": -0.205, "standard_error": 0.072, "cells": 128, "mean_from_the_stack_with_no_layer": 0.06}, "r2SCAN": {"vacuum_step_hafnia_less_silica_eV": -0.62, "slab_gap_eV": 3.541, "highest_filled_state_shares": {"O": 0.94, "Si": 0.0, "Hf": 0.05, "Y": 0.0, "Ta": 0.0}, "lowest_empty_state_shares": {"O": 0.37, "Si": 0.03, "Hf": 0.0, "Y": 0.01, "Ta": 0.6}, "threshold_shift_V": -1.205, "largest_force_left_eV_per_angstrom": 0.085, "dopants": {"Ta": {"effective_coordination_number": 4.06, "oxygen_bond_angstrom": 1.873, "share_of_its_oxygens_on_Si": 0.5, "share_of_its_oxygens_on_Hf": 0.12}, "Y": {"effective_coordination_number": 5.27, "oxygen_bond_angstrom": 2.252, "share_of_its_oxygens_on_Si": 0.28, "share_of_its_oxygens_on_Hf": 0.6}}, "Si_O_Si_bridges": 42, "oxygens_on_one_Si": 12, "O_O_bonds": 0}, "structure_from_the_learned_potentials": {"cell_angstrom": [10.5, 10.5, 29.0], "elements": "O Si O O O O O O Si Si O O O Si O O O Si O O Si O O O Si Si O Si Si Si Si O O O O O O Si Si O Si O Si O O O O O Si Si O O O Si O O O Si O O Si O Si O O Si Si O O O O O Hf O O O Hf O O O O O O O O O Hf O Hf O O O O O O O Hf O O O O O Hf O Hf O O O Hf O Hf Hf Hf O O O Hf O Hf Hf O O O Hf Hf O Hf O Hf O O Hf O O O Hf O Hf Hf Hf O Hf O O O O O O Y Ta Y O O Ta O Y Y O O O O Y O Y O O", "tags": "1100001100011111010100011011000110001000100101011100010010010101011010002121112222112222121221221112211112122222121211112112212221221111121221111111111111111111111111", "positions_angstrom": [[0.818, 2.199, 10.389], [0.902, 1.051, 9.212], [7.84, 9.416, 5.541], [8.157, 5.403, 7.33], [1.144, 0.239, 5.788], [3.814, 4.537, 5.528], [6.844, 8.977, 10.213], [6.488, 0.893, 9.667], [5.002, 1.686, 6.063], [2.759, 5.348, 6.491], [5.724, 2.92, 5.317], [4.843, 0.687, 14.635], [3.487, 9.802, 12.076], [10.433, 0.765, 16.604], [4.818, 4.464, 12.276], [8.007, 6.925, 11.086], [7.448, 3.324, 8.839], [9.121, 5.752, 11.218], [1.737, 1.59, 7.91], [2.953, 4.445, 14.234], [8.158, 5.497, 5.703], [0.932, 2.723, 5.59], [3.029, 6.828, 5.909], [9.188, 4.922, 9.814], [1.31, 7.392, 11.908], [9.995, 9.21, 8.593], [9.585, 8.729, 10.076], [1.832, 2.905, 11.501], [6.322, 9.556, 6.107], [4.019, 7.942, 6.525], [8.679, 4.283, 8.381], [4.97, 5.579, 9.952], [0.041, 6.536, 11.434], [1.177, 5.092, 6.39], [6.14, 9.698, 7.725], [0.122, 8.522, 5.545], [9.564, 2.084, 16.912], [4.744, 5.787, 8.387], [5.435, 4.437, 5.772], [9.903, 0.354, 8.643], [4.422, 4.237, 10.746], [5.652, 0.36, 5.447], [0.051, 3.935, 6.168], [2.839, 3.887, 10.648], [9.838, 3.474, 7.562], [5.165, 2.999, 10.037], [8.956, 8.503, 7.581], [4.325, 9.635, 9.63], [3.004, 9.506, 10.593], [6.171, 2.324, 8.983], [4.578, 7.365, 7.962], [5.369, 8.294, 5.693], [9.338, 4.465, 5.214], [8.197, 8.504, 10.908], [8.583, 6.984, 5.303], [2.973, 9.179, 6.434], [1.816, 10.432, 9.981], [1.333, 9.26, 6.392], [5.412, 1.902, 7.608], [2.684, 1.981, 12.544], [9.041, 8.372, 5.959], [8.49, 9.253, 12.366], [1.845, 1.586, 6.29], [0.817, 8.64, 12.963], [5.596, 4.886, 7.334], [1.536, 4.909, 13.611], [5.898, 9.922, 9.304], [3.397, 1.702, 5.88], [2.251, 8.007, 10.753], [3.217, 5.222, 8.074], [0.969, 8.95, 7.948], [6.674, 5.241, 5.073], [6.439, 7.677, 23.5], [7.278, 0.743, 18.34], [10.396, 5.938, 23.874], [1.53, 4.317, 17.95], [5.249, 7.772, 19.825], [9.312, 2.424, 20.087], [2.338, 9.435, 23.921], [5.142, 9.426, 23.87], [2.656, 4.179, 22.097], [10.437, 4.19, 21.91], [4.181, 9.492, 20.318], [3.845, 8.246, 14.719], [2.338, 5.929, 23.915], [7.912, 0.68, 22.11], [6.438, 0.678, 23.497], [7.584, 9.431, 23.927], [0.308, 3.958, 19.735], [10.443, 0.682, 21.914], [1.243, 7.047, 17.859], [10.388, 2.442, 23.864], [2.662, 0.68, 22.106], [9.375, 4.455, 18.334], [5.193, 7.672, 21.912], [7.915, 7.684, 22.116], [7.959, 9.292, 18.338], [6.473, 5.963, 20.182], [6.591, 9.382, 19.824], [5.185, 4.176, 21.904], [2.332, 2.434, 23.916], [4.562, 0.776, 17.96], [5.49, 0.684, 19.815], [6.587, 2.51, 19.884], [0.224, 0.366, 19.823], [10.445, 7.696, 21.921], [6.698, 7.541, 18.155], [7.909, 4.186, 22.104], [3.776, 5.929, 22.387], [7.579, 2.431, 23.916], [9.027, 5.934, 22.4], [1.188, 4.183, 23.494], [5.627, 4.207, 16.527], [5.191, 0.673, 21.909], [1.306, 5.819, 20.077], [5.141, 5.922, 23.866], [2.754, 5.916, 18.612], [1.315, 9.293, 19.848], [0.217, 7.603, 19.695], [7.926, 6.008, 18.833], [5.137, 2.43, 23.863], [6.755, 9.6, 16.484], [2.135, 6.347, 12.86], [1.194, 7.684, 23.504], [1.189, 0.683, 23.498], [4.216, 4.344, 18.166], [3.778, 9.43, 22.392], [7.584, 5.927, 23.925], [9.022, 2.435, 22.39], [9.246, 6.064, 20.332], [10.394, 9.442, 23.885], [3.772, 2.43, 22.386], [4.06, 2.428, 20.185], [6.806, 4.368, 18.224], [3.964, 5.93, 20.284], [5.824, 0.909, 16.422], [0.468, 5.271, 14.716], [6.434, 4.179, 23.492], [8.095, 2.624, 18.311], [9.031, 9.435, 22.404], [2.663, 7.682, 22.109], [5.382, 4.139, 19.872], [9.955, 10.316, 17.886], [9.232, 7.519, 18.182], [4.024, 7.522, 18.206], [4.846, 5.916, 15.897], [6.276, 4.227, 14.432], [6.509, 6.922, 13.911], [10.42, 5.694, 16.707], [9.663, 9.033, 13.841], [3.076, 10.089, 14.059], [4.346, 2.77, 16.057], [8.138, 5.506, 16.018], [7.635, 5.529, 14.22], [1.531, 1.008, 16.505], [4.341, 2.803, 13.781], [4.341, 6.247, 13.782], [9.215, 9.407, 20.178], [0.954, 3.931, 12.443], [10.001, 10.364, 15.17], [9.193, 7.51, 14.582], [5.222, 7.952, 16.429], [6.931, 2.541, 16.507], [2.848, 2.375, 17.895], [8.658, 5.042, 12.619], [1.275, 2.127, 19.473]]}, "structure_after_r2SCAN": {"cell_angstrom": [10.5, 10.5, 29.0], "elements": "O Si O O O O O O Si Si O O O Si O O O Si O O Si O O O Si Si O Si Si Si Si O O O O O O Si Si O Si O Si O O O O O Si Si O O O Si O O O Si O O Si O Si O O Si Si O O O O O Hf O O O Hf O O O O O O O O O Hf O Hf O O O O O O O Hf O O O O O Hf O Hf O O O Hf O Hf Hf Hf O O O Hf O Hf Hf O O O Hf Hf O Hf O Hf O O Hf O O O Hf O Hf Hf Hf O Hf O O O O O O Y Ta Y O O Ta O Y Y O O O O Y O Y O O", "tags": "1100001100011111010100011011000110001000100101011100010010010101011010002121112222112222121221221112211112122222121211112112212221221111121221111111111111111111111111", "positions_angstrom": [[0.806, 2.215, 10.289], [0.899, 1.026, 9.188], [7.84, 9.416, 5.541], [8.157, 5.403, 7.33], [1.144, 0.239, 5.788], [3.814, 4.537, 5.528], [6.849, 8.906, 10.162], [6.545, 0.87, 9.655], [5.002, 1.686, 6.063], [2.759, 5.348, 6.491], [5.724, 2.92, 5.317], [5.025, 0.404, 14.404], [3.311, 9.76, 12.157], [10.747, 0.465, 16.31], [4.878, 4.342, 12.189], [8.079, 6.87, 11.059], [7.448, 3.324, 8.839], [9.218, 5.71, 11.149], [1.737, 1.59, 7.91], [3.005, 4.247, 14.095], [8.158, 5.497, 5.703], [0.932, 2.723, 5.59], [3.029, 6.828, 5.909], [9.244, 4.898, 9.757], [1.421, 7.278, 11.784], [9.995, 9.21, 8.593], [9.601, 8.704, 10.06], [1.887, 2.911, 11.317], [6.322, 9.556, 6.107], [4.019, 7.942, 6.525], [8.679, 4.283, 8.381], [5.019, 5.558, 9.934], [0.158, 6.45, 11.254], [1.177, 5.092, 6.39], [6.14, 9.698, 7.725], [0.122, 8.522, 5.545], [9.949, 1.812, 16.644], [4.744, 5.787, 8.387], [5.435, 4.437, 5.772], [9.903, 0.354, 8.643], [4.434, 4.202, 10.669], [5.652, 0.36, 5.447], [0.051, 3.935, 6.168], [2.839, 3.975, 10.498], [9.838, 3.474, 7.562], [5.14, 2.941, 9.98], [8.956, 8.503, 7.581], [4.351, 9.684, 9.714], [2.99, 9.508, 10.629], [6.195, 2.296, 8.97], [4.578, 7.365, 7.962], [5.369, 8.294, 5.693], [9.338, 4.465, 5.214], [8.204, 8.455, 10.862], [8.583, 6.984, 5.303], [2.973, 9.179, 6.434], [1.81, 10.415, 9.962], [1.333, 9.26, 6.392], [5.412, 1.902, 7.608], [2.834, 1.987, 12.232], [9.041, 8.372, 5.959], [8.474, 9.21, 12.305], [1.845, 1.586, 6.29], [0.845, 8.437, 12.85], [5.596, 4.886, 7.334], [1.631, 4.788, 13.444], [5.91, 9.911, 9.311], [3.397, 1.702, 5.88], [2.328, 7.961, 10.643], [3.217, 5.222, 8.074], [0.969, 8.95, 7.948], [6.674, 5.241, 5.073], [6.718, 7.312, 23.161], [7.616, 0.39, 17.988], [10.674, 5.574, 23.535], [1.847, 3.983, 17.631], [5.566, 7.437, 19.498], [9.629, 2.046, 19.761], [2.616, 9.07, 23.582], [5.42, 9.061, 23.531], [2.934, 3.815, 21.758], [10.715, 3.826, 21.571], [4.485, 9.142, 19.972], [3.993, 7.978, 14.654], [2.616, 5.564, 23.576], [8.19, 0.316, 21.77], [6.716, 0.313, 23.158], [7.862, 9.066, 23.588], [0.627, 3.599, 19.412], [10.721, 0.317, 21.574], [1.602, 6.748, 17.571], [10.666, 2.077, 23.525], [2.94, 0.315, 21.767], [9.68, 4.098, 18.056], [5.471, 7.307, 21.573], [8.193, 7.32, 21.777], [8.302, 8.963, 18.045], [6.764, 5.617, 19.826], [6.91, 9.055, 19.511], [5.464, 3.812, 21.565], [2.61, 2.069, 23.577], [4.893, 0.42, 17.609], [5.792, 0.315, 19.487], [6.892, 2.128, 19.58], [0.548, 0.025, 19.523], [10.723, 7.331, 21.582], [7.034, 7.254, 17.85], [8.187, 3.821, 21.765], [4.054, 5.564, 22.048], [7.857, 2.066, 23.576], [9.305, 5.57, 22.061], [1.466, 3.818, 23.155], [5.936, 3.888, 16.239], [5.469, 0.308, 21.57], [1.6, 5.459, 19.742], [5.419, 5.557, 23.527], [3.1, 5.583, 18.281], [1.621, 8.945, 19.578], [0.532, 7.258, 19.396], [8.215, 5.669, 18.475], [5.415, 2.065, 23.524], [7.121, 9.285, 16.089], [2.268, 6.204, 12.688], [1.472, 7.32, 23.165], [1.467, 0.319, 23.159], [4.526, 3.974, 17.889], [4.056, 9.065, 22.053], [7.862, 5.563, 23.586], [9.3, 2.07, 22.051], [9.52, 5.746, 19.988], [10.672, 9.078, 23.546], [4.051, 2.066, 22.047], [4.349, 2.06, 19.826], [7.114, 3.984, 17.946], [4.256, 5.575, 19.958], [6.162, 0.565, 16.079], [0.521, 5.215, 14.479], [6.712, 3.814, 23.153], [8.406, 2.274, 18.01], [9.309, 9.07, 22.065], [2.941, 7.318, 21.77], [5.703, 3.776, 19.559], [10.316, 9.999, 17.582], [9.582, 7.172, 17.833], [4.377, 7.17, 17.889], [4.984, 5.554, 15.718], [6.579, 4.031, 14.207], [6.593, 6.748, 13.941], [10.735, 5.412, 16.539], [9.694, 8.828, 13.693], [3.154, 9.842, 14.242], [4.607, 2.506, 15.764], [8.294, 5.295, 15.956], [7.858, 5.428, 14.135], [1.855, 0.578, 16.05], [4.448, 2.566, 13.545], [4.428, 6.025, 13.671], [9.521, 9.051, 19.831], [0.984, 3.841, 12.306], [10.144, 10.144, 14.949], [9.198, 7.264, 14.361], [5.614, 7.606, 16.105], [7.243, 2.205, 16.177], [3.22, 2.061, 17.633], [8.802, 4.933, 12.502], [1.59, 1.762, 19.119]]}, "run_times": ["melt and quench of 2 cells with the learned potential PET-MAD, 64 runs (166 atoms): 3,038 to 5,411 s each on 4 vCPUs (AMD EPYC).", "r²SCAN relaxation, 128 runs (166 atoms): 117 to 782 s each on 16 vCPUs (AMD EPYC, Intel Xeon).", "HSE06 single point, 4 runs (166 atoms): 373 to 841 s each on 16 vCPUs (AMD EPYC, Intel Xeon)."]}